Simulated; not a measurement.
{"formula": "SrYNiO4", "space_group": "I4mm", "property": "optical response and colour of a metal", "method": {"name": "r²SCAN+U (U = 2.4 eV on Ni)", "program": "dft", "known_error": "In our tests on 21 metals, its reflectance near 633 nm missed the measured one by 4 percentage points in the median, but by 19 to 28 in copper, TiN and AuAl₂, and in an earlier test by 38 in VN."}, "notes": ["The spectrum is that of independent particles, without local fields or spin–orbit coupling. The free electrons' damping isn't calculated, but taken as 0.1 eV. The transitions between bands are smeared by 0.1 eV, and their lifetimes, which would smooth peaks and dips, are left out.", "A reflectance is a flat surface's at normal incidence, and the colour is that of its mirror reflection in daylight. They and ε are means over polarisations. The film is free-standing and has that mean ε, and the sunlight is AM1.5G. The sphere is far smaller than the wavelength, and a value for a range is a mean over photon energy. The dip is the lowest clear local minimum from 390 to 750 nm, and its place is only rough.", "These are the figures of the magnetic order that is given, and can change much with that order. The plasma energy and colour can be far off if the moments are false.", "The lowest plasmon is taken as the first energy at which ε₁ rises through zero with an ε₂ under 2, or under 5 if that zero is sharp. The strongest peak of energy loss can lie far higher.", "The remaining notes are on the crystal's structure and ground state.", "r²SCAN+U can choose the wrong magnetic order, or give one to a crystal that really has none."], "caution": "The crystal's structure or ground state is in some doubt; see the notes after the results.", "structure": {"cell": {"a": 3.75, "c": 12.083}, "sites": [["Sr", "2a", 0, 0, 0], ["Y", "2a", 0, 0, 0.2801], ["Ni", "2a", 0, 0, 0.6404], ["O", "2a", 0, 0, 0.4653], ["O", "2a", 0, 0, 0.8047], ["O", "4b", 0, 0.5, 0.1548]], "relaxed_in": "r²SCAN+U (U = 2.4 eV on Ni)", "starting_structure": "a guess, made by putting other elements into another crystal's structure, and relaxing or resizing it with learned potentials"}, "values": {"unscreened_plasma_energy_of_free_electrons_eV": 2.06, "least_unscreened_plasma_energy_over_polarisations_eV": 0.82, "polarisation_of_plasmon_and_onset": "across c", "lowest_plasmon_eV": 1.76, "interband_onset_eV": null, "width_of_clear_window_above_plasmon_eV": 0.0, "reflectance_percent": {"450 nm": 14, "550 nm": 9, "633 nm": 11, "650 nm": 12}, "permittivity_at_633_nm": {"ε1": 3.0, "ε2": 2.0}, "dip_in_reflectance": {"wavelength_nm": 550, "reflectance_percent": 9}, "interband_ε2": {"0.5 eV": 3.9, "0.75 eV": 4.2, "1 eV": 4.0, "1.25 eV": 5.2, "1.5 eV": 2.9, "2 eV": 1.9, "3 eV": 1.4, "5 eV": 0.7}, "colour_CIELAB": {"L*": 38, "a*": 4, "b*": -8, "C*": 10}, "sunlight_absorbed_by_an_opaque_piece_percent": 76, "daylight_through_a_10_nm_film_percent": 83, "width_of_hyperbolic_range_eV": 0.22, "absorption_of_a_small_sphere_in_water_um2_per_um3": {"400 to 700 nm": 7.9, "700 to 1350 nm": 16}, "mean_interband_ε2_from_800_to_2500_nm": 4.2}, "ground_state": {"method": "r²SCAN+U", "program": "dft", "energy_above_hull_meV_per_atom": 51, "magnetic_order": "ferromagnetic", "kind_of_order_is_decided_in_this_method": false}, "notes_on_the_results": {"notes": ["The free electrons' plasma energy is 2.06 eV (2.5 across c and 0.8 along c). The plasmon is given for light polarised across c, where the crystal conducts best. That polarisation's ε₁ first rises through zero at 1.03 eV, but with an ε₂ of 6.3 that is too damped to count as a plasmon. The lowest zero that is sharp, or has little loss, is the plasmon at 1.76 eV. By axis, the lowest plasmons are: 1.76 eV (a zero at 1.03 eV is too damped) across c and none under 8 eV (a zero at 0.30 eV is too damped) along c.", "Up to 8 eV, the mean ε₂ of the transitions between bands has local peaks of 5.5 at 1.3 eV and 2.8 at 3.3 eV. For light polarised across c, the ε₂ of the transitions between bands is already over 1 at 0.3 eV, the lowest energy that is looked at, so no onset is given. But it falls under 1 higher up. Counting only energies below 5 eV, it stays there longest from 4.19 eV, and that stretch ends at 5.26 eV. It is over 1 at the plasmon, so no clear window, in which it would stay under 1, opens there.", "At 633 nm, by axis, ε is 1.1 + 1.1i across c and 6.8 + 3.8i along c. Depending on the polarisation, it reflects 5% across c and 24% along c, a contrast of 19 points.", "Between 0.5 and 5 eV, a small sphere of it in water absorbs with its most prominent peak at 1.53 eV, where its cross-section for each volume is 30 μm² per μm³ and ε is −2.1 + 3.1i for the polarisation that absorbs most. The sphere's plasmon needs ε₁ near −3.5 and a small ε₂.", "From 0.36 eV to 0.58 eV the crystal is hyperbolic: ε₁ is negative for one polarisation and positive for another, and in both larger in size than ε₂. The loss matters least at 0.40 eV, where ε is −26 + 15i across c and 2.7 + 1.4i along c. Its lower end is set by the positive ε₁, and just beyond it ε is 1.6 + 1.8i along c. Its upper end is set by the negative ε₁, and just beyond it ε is −8.6 + 8.7i across c.", "The remaining notes are on the crystal's structure and ground state.", "The magnetic order is undecided, since the lowest states are too close to rank with confidence.", "The Ni ions lie on a symmetry axis and, by a rough count from the net moment, may have their d level partly filled, and no run started from a Jahn–Teller distortion that alternates from ion to ion. So r²SCAN+U could have missed a gap that needs such a distortion, or an order of the orbitals or charges.", "The crystal comes out as a metal with its U, which suits insulators: a U favours moments, and an order of charges or orbitals that would open a gap can be missed."]}, "run_times": {"this_property": ["r²SCAN+U single point with independent-particle optics (7 atoms, 1,024 k-points, 512-point k-mesh for the optics, 76 bands, k·p interpolation between the k-points, spin-polarised): 81 s on 4 vCPUs (AMD EPYC)."]}}